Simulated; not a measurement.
{"formula": "CsTeSe3", "space_group": "P2_1/c", "property": "point defect", "of": {"defect": "Te vacancy"}, "method": {"name": "HSE06 supercell at one k-point, with the atoms held where r²SCAN+rVV10 left them after a search in PBEsol, and corrected for its size", "program": "VASP 6.6.1, with our DFT code for the band gap and the permittivities, and pydefect 0.10.1 for the correction", "known_error": "Seven anion vacancies' levels were 0.5 eV from measured ones on average."}, "notes": ["Charges from +2 to −2 were calculated, in a supercell of 60 atoms whose images lie 10.1 Å apart. There, at one mean-value k-point, away from Γ, VASP relaxed 16 defect structures with PBEsol, and then, with r²SCAN+rVV10, the best at each charge that the defect held. A relaxation stops, often at its first step in the second functional, once it is predicted to gain under 4 meV more in the first or 8 meV in the second, and that gain is counted. One that runs out of steps may have up to 50 meV left. The size correction (after Kumagai and Oba) uses a static permittivity of 8 to 23 by axis.", "Only the nearest neighbours are listed, so longer bonds may be left out.", "The remaining notes are on the crystal's structure and ground state.", "Without spin–orbit coupling, a narrow gap in r²SCAN+rVV10 of a compound of Sb, Te, Hg or Tl can be too wide as well as too narrow."], "caution": "Some of these results are doubtful; see the notes after them.", "structure": {"cell": {"a": 7.44, "b": 6.756, "c": 13.426, "beta": 95.66}, "sites": [["Cs", "4e", 0.1384, 0.1104, 0.3568], ["Te", "4e", 0.3762, 0.5663, 0.6246], ["Se", "4e", 0.1151, 0.5975, 0.4678], ["Se", "4e", 0.3469, 0.0059, 0.7095], ["Se", "4e", 0.4528, 0.1982, 0.5798]], "relaxed_in": "r²SCAN+rVV10", "starting_structure": "a calculated one from the Materials Project"}, "values": {"host_band_gap_eV": 1.3, "stable_charges": null, "transition_levels": [{"charges": "0/-2", "above_valence_band_eV": null, "below_conduction_band_eV": null}]}, "ground_state": {"method": "r²SCAN+rVV10", "program": "our DFT code", "energy_above_hull_meV_per_atom": 0, "magnetic_order": "none"}, "notes_on_the_results": {"notes": ["From another starting structure this defect rearranged the whole cell, so a lower form exists, its energies are upper limits, and its levels may be wrong.", "VASP then ran HSE06 on three of the defect's structures and on the perfect cell, with the atoms held. Those are the states that were stable in r²SCAN or might become so, and the hybrid hasn't tested any other charge. The valence-band top is the perfect cell's highest level, moved by r²SCAN's step from its k-point to the true top, and the gap of 1.3 eV is HSE06's by our DFT code. These values leave out spin–orbit coupling, which narrows the ground state's gap by 0.02 eV.", "As the Fermi level rises through the gap, the defect's charge seems to go from 0 to −2. (0/−2) isn't settled: at a charge of −1, its hole might trap itself in so polar a crystal, and no distortion that would trap it was calculated. Whatever that state's energy, the charges 0 and −2 cross 0.74 eV above the valence-band top and 0.56 eV below the conduction-band bottom. The charge of 0 may not be stable at all, since the state at a charge of −1 may lie lower. No positive state was found to be stable in the gap (though the crossing (+1/0) lies only 0.40 eV inside the valence band).", "Counting from the valence-band top, the study from r²SCAN+rVV10's energies, in the same gap, has (0/−2) unsettled at 0.59 eV.", "At a charge of 0, one Se atom nearby moves 1.7 Å towards the site, and then has 2 Se at 2.40 Å. At a charge of −2, its 4 nearest Se (at first 2.63 to 3.20 Å away) move by up to 0.2 Å outwards.", "The remark that a lower form exists rests on runs at a charge of −4 and −6, beyond the charges that were calculated here. So a further charge may be stable, but that doesn't show a lower form at any of these."]}, "run_times": {"this_property": ["Our DFT code, r²SCAN single point (20 atoms, 18 k-points): 13 s on 4 vCPUs (Intel Xeon 6975P-C).", "Our DFT code, r²SCAN single point (20 atoms, 60 k-points): 12 s on 16 vCPUs (AMD EPYC).", "Our DFT code, r²SCAN single point with band energies, 4 runs (20 atoms): from 16 s (18 k-points, bands at 10 k-points) to 97 s (18 k-points, bands at 26 k-points) on 4 vCPUs, summing to 4.0 min.", "Our DFT code, HSE06 single point with band energies (20 atoms, 24 k-points, bands at 3 k-points): 6.1 min on 32 vCPUs (Intel Xeon).", "Our DFT code, r²SCAN DFPT Γ-point phonons, permittivity and Born charges with their ground state (20 atoms, 36 k-points, further k-points of its own for the field's response): 4.0 min on 16 vCPUs (AMD EPYC).", "pydefect, finite-size charge corrections, 19 runs: 2 to 4 s each on 4 vCPUs, summing to 46 s.", "Its runs, timed or not, include those on the perfect crystal, and the semilocal search for the defect's structures."]}}